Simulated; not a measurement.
{"formula": "Nb2RhGa", "space_group": "Pmmm", "property": "optical response and colour of a metal", "method": {"name": "r²SCAN", "program": "dft", "known_error": "In our tests on 21 metals, its reflectance near 633 nm missed the measured one by 4 percentage points in the median, but by 19 to 28 in copper, TiN and AuAl₂, and in an earlier test by 38 in VN."}, "notes": ["The spectrum is that of independent particles, without local fields or spin–orbit coupling. The free electrons' damping isn't calculated, but taken as 0.1 eV. The transitions between bands are smeared by 0.1 eV, and their lifetimes, which would smooth peaks and dips, are left out.", "A reflectance is a flat surface's at normal incidence, and the colour is that of its mirror reflection in daylight. They and ε are means over polarisations. The film is free-standing and has that mean ε, and the sunlight is AM1.5G. The sphere is far smaller than the wavelength, and a value for a range is a mean over photon energy.", "The lowest plasmon is taken as the first energy at which ε₁ rises through zero with an ε₂ under 2, or under 5 if that zero is sharp. The strongest peak of energy loss can lie far higher. Over 8 eV ε₁ often grazes zero, so the plasmon can be many eV wide, and another zero could have counted. Its energy hasn't been tested against measurement."], "values": {"unscreened_plasma_energy_of_free_electrons_eV": 5.75, "least_unscreened_plasma_energy_over_polarisations_eV": 5.18, "polarisation_of_plasmon_and_onset": "along c", "lowest_plasmon_eV": 18.01, "interband_onset_eV": null, "reflectance_percent": {"450 nm": 57, "550 nm": 55, "633 nm": 58, "650 nm": 58}, "permittivity_at_633_nm": {"ε1": 0.77, "ε2": 26}, "interband_ε2": {"0.5 eV": 56, "0.75 eV": 44, "1 eV": 33, "1.25 eV": 29, "1.5 eV": 27, "2 eV": 26, "3 eV": 19, "5 eV": 11}, "colour_CIELAB": {"L*": 80, "a*": 2, "b*": -1, "C*": 2}, "sunlight_absorbed_by_an_opaque_piece_percent": 38, "daylight_through_a_10_nm_film_percent": 18, "width_of_hyperbolic_range_eV": 0.0, "absorption_of_a_small_sphere_in_water_um2_per_um3": {"400 to 700 nm": 11, "700 to 1350 nm": 4.8}, "mean_interband_ε2_from_800_to_2500_nm": 36}, "structure": {"cell": {"a": 2.845, "b": 4.079, "c": 5.464}, "sites": [["Nb", "2q", 0, 0, 0.2464], ["Rh", "1f", 0.5, 0.5, 0], ["Ga", "1h", 0.5, 0.5, 0.5]], "relaxed_in": "r²SCAN", "starting_structure": "a calculated one from the Alexandria database"}, "ground_state": {"method": "r²SCAN", "program": "dft", "energy_above_hull_meV_per_atom": 76, "magnetic_order": "none"}, "notes_on_the_results": {"notes": ["The free electrons' plasma energy is 5.75 eV (5.7 along a, 5.2 along b and 6.3 along c). The plasmon is given for light polarised along c, where the crystal conducts best. That polarisation's ε₁ first rises through zero at 2.19 eV, but with an ε₂ of 24 that is too damped to count as a plasmon. The lowest zero that is sharp, or has little loss, is the plasmon at 18.01 eV.", "For light polarised along c, the ε₂ of the transitions between bands is already over 1 at 0.3 eV, the lowest energy that is looked at, so no onset is given. A clear window, in which it stays under 1 just above the plasmon, is looked for only where the plasmon lies under 5 eV.", "At 633 nm, by axis, ε is 0.66 + 25i along a, 2.6 + 27i along b and −0.98 + 28i along c. Depending on the polarisation, it reflects 56% along a, 57% along b and 60% along c, a contrast of 3 points by the unrounded values.", "The absorption of a small sphere of it in water has no strong, clear peak between 0.5 and 5 eV, but rises to 47 μm² per μm³ by 5 eV. The sphere's plasmon needs ε₁ near −3.5 and a small ε₂.", "From 1.35 eV to 2.76 eV, ε₁ is negative for one polarisation and positive for another, and that is the widest of several such stretches. But to count as hyperbolic it has to be larger in size than ε₂ in both, and no such range is 0.05 eV wide. Within that stretch it comes nearest at 1.48 eV, where ε is 4.0 + 28i along a, −0.73 + 22i along b and −4.5 + 32i along c."]}, "run_times": {"this_property": ["r²SCAN single point with independent-particle optics (4 atoms, 924 k-points, 462-point k-mesh for the optics, 64 bands, k·p interpolation between the k-points): 47 s on 4 vCPUs (AMD EPYC)."]}}